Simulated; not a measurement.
{"property": "binding of a point defect to a dislocation", "host": "InP", "host_structure": "zinc-blende", "dislocation": "Lomer edge dislocation", "burgers_vector": "1/2⟨110⟩, 4.18 Å long", "line": "⟨110⟩", "glide_plane": "{001}", "core": "In core", "form": "5/7 ring (rings as seen along the line)", "defect": "interstitial Ni", "series": ["Interstitials at the Lomer edge dislocation (In core) in InP, by defect", "Interstitial Ni at the dislocations of InP, by dislocation"], "definition": "The defect's energy in the perfect crystal less that at its best place found at the core, each over the same cell without it, so that a positive value means attraction. The defect is defined by the atoms added and removed, and may take any shape. The main value has the Fermi level at the middle of each method's own gap, and on each side the charge that HSE06 makes stable there, among those found. The cores' own bands keep their filling.", "cell": "A periodic cell of 560 atoms, 16.7 Å long along the line, has two straight dislocations of opposite sign. Each lies 21 Å from the nearest other, and the cell was strained to cancel its mean stress, except along the line. The two cores are chemically unlike, and can carry opposite charges, which shifts each one's electrostatic potential. One dislocation takes the defect.", "method": "Plane-wave PAW DFT in our DFT code, at 0 K, with no vibrations or spin–orbit coupling. Every run has a cutoff of 330 eV (the middle of its fade, and below the program's default for many elements) and Gaussian smearing of 0.01 eV. r²SCAN relaxed the structures, at its own lattice. The values in HSE06 and a dielectric-dependent r²SCAN hybrid (10.3% exact exchange, which is 1/ε∞ in r²SCAN) are single points on those. Each supercell's energy follows our DFT code's search for lower electronic states, magnetic ones included. The reference is a perfect supercell of 576 atoms with the same length along the line. Forces are under 0.02 eV/Å, at the k-point (¼, ¼, ¼). Charged cells have Kumagai and Oba's correction, with r²SCAN's static permittivity (a mean of 12.7), and the two cells are aligned by the potential at the atoms farthest from the cores. A charge counts only where our own test finds its carriers bound to the defect, and not spread through the cell or along a core. A carrier that only a hybrid's own relaxation would trap is missed.", "search": "At the core the learned potential PET-OMat made 94 relaxations, from unlike hollows and other places and from random leaps. At each charge of the main search another learned potential relaxed 74 starts. In 248 more in all, the interstitial had changed places with a near atom. DFT relaxed 24 structures: the lowest of those, and at other charges its own lowest and some with a bond opened. The perfect crystal was searched likewise, with 9 in DFT. At the charge +1 HSE06 prefers a state at the core whose place or spin is like the crystal's, and which lies 0.17 eV above r²SCAN's best in r²SCAN, so every method takes that one.", "known_errors": "This kind of calculation missed its small check against measurements. In Si, r²SCAN binds neutral O 44% and neutral B 90% more strongly than measured, and neutral Au 53% more weakly, though measurements average over sites. A weaker check of sites, mostly against images of nitride alloys, passed with 9 of 10: in eight cases in GaN, AlN and diamond (four from one experiment) r²SCAN puts the solute on the observed side of the core, as its size alone would, and in GaN it picks the dislocation that gathers more Al, but not the one that gathers more Mg. Binding energies in other hosts, and the charge levels, are unchecked. In 15 repeats, a cell with 1.8 times the atoms changed r²SCAN's binding by 0.025 eV (3%) on average, and by up to 0.08 eV (20%) for a charged dopant in GaAs. In 5, a longer line changed it by 0.016 eV (1%) on average. In 29 random cases, two searches from different seeds, one twice as wide and neither with exchanges of atoms, gave main values within 0.05 eV in 25. For a vacancy and an interstitial in SiC they differed by 0.6 and 0.7 eV (19 and 66%). In 6 cases the energy at some charge differed by over 0.1 eV, so the other charges and the levels are less sure. On 67 bindings in 14 semiconductors, r²SCAN in VASP differed by 0.024 eV (2%) on average, and at most by 0.18 eV (43%), for Cu in InP. That leaves out five in which VASP ended in another spin state, and those in which it gave no value. In 58 tests of r²SCAN, PBEsol and RPBE on small cells, these settings gave forces within 0.5% of those at 600 eV with the default cores.", "doubts": ["A charged defect's binding here includes the electrostatic potential of a charged line, which depends on the distance to the other core, and in a real crystal on its screening.", "Some of these results are doubtful; see the notes after them."], "charge": {"at_the_core": 1, "in_the_perfect_crystal": 1}, "binding_energy_eV": {"r²SCAN": 0.71, "dielectric-dependent r²SCAN hybrid": 0.61}, "by_charge": {"+3": {"r²SCAN at the core": "3 P + 1 In at 2.16–2.59 Å, 1.0 μB, but not stable while the clean core is neutral, so the core itself may hold these carriers", "r²SCAN in the perfect crystal": "not calculated"}, "+2": {"r²SCAN at the core": "3 P + 1 In at 2.16–2.62 Å, 0.0 μB, but not stable while the clean core is neutral, so the core itself may hold these carriers", "r²SCAN in the perfect crystal": "4 P at 2.39–2.48 Å, 2.0 μB, and metastable, as freeing carriers to a band gains 0.22 eV"}, "+1": {"r²SCAN at the core": "3 P + 3 In at 2.25–2.78 Å, 1.0 μB", "r²SCAN in the perfect crystal": "3 P + 3 In at 2.27–2.75 Å, 1.0 μB"}, "0": {"r²SCAN at the core": "3 P + 1 In at 2.19–2.51 Å, 0.0 μB", "r²SCAN in the perfect crystal": "3 P + 3 In at 2.34–2.64 Å, 0.0 μB", "binding_eV": {"HSE06": 0.59}}, "−2": {"r²SCAN at the core": "leaves electrons in a band", "r²SCAN in the perfect crystal": "not calculated"}}, "charge_levels": {"about": "Transitions between the charges that count, in eV above the perfect crystal's valence edge, so with no shallow, hydrogen-like ones. HSE06 has only the charges that r²SCAN makes stable, or nearly so, in or near its gap, at the core or in the crystal. The core's are given only within the window in which the clean core stays neutral, as judged by the clean array's bands and by opening a bond to trap two carriers.", "r²SCAN": {"crystal's_gap": 1.03, "in_the_perfect_crystal": {"+1/0": 0.49}, "window": [0.37, 0.61], "at_the_core": {"+1/0": 0.55}, "binding_eV_with_the_Fermi_level_at_the_window's_ends": [0.72]}, "HSE06": {"crystal's_gap": 1.36, "in_the_perfect_crystal": {"+1/0": 1.09}, "window": [0.59, 0.91], "at_the_core": "none found"}}, "by_place": {"about": "r²SCAN's binding at each unlike place that it relaxed, with the charge 0 there and in the perfect crystal. It leaves out 1 where the defect didn't hold that charge or the other dislocation changed, which may be lower. ", "columns": ["x from the core's middle (Å)", "y", "the clean site's volume (% over the crystal's)", "nearest atoms", "binding (eV)"], "rows": [[-3.3, 0.7, 6.5, "3 P + 1 In at 2.19–2.51 Å"], [-5.2, 0.4, 1.7, "2 P + 1 In at 2.18–2.45 Å", 0.58], [-3.9, 1.9, 4.9, "3 P + 3 In at 2.25–2.68 Å", 0.53], [-2.7, -1.1, 2.9, "3 P + 3 In at 2.25–2.72 Å"], [-6.7, -0.9, 0.5, "3 P + 3 In at 2.28–2.69 Å", 0.48], [-1.1, 0.7, 9.5, "2 P + 1 In at 2.18–2.42 Å", 0.43]]}, "structures_in_r²SCAN": {"about": "Of the main states. Atoms are given in Å from the guest, with z along the line, and at the core y normal to {001}. The crystal's nearest neighbours are 2.56 Å apart. An interstitial's clean site is the six nearest atoms of the clean cell. A Löwdin charge depends on its basis, and suits only a comparison of the two places.", "clean_core": {"period_ang": 4.18, "in_8.35_ang_of_line": {"rings_of_3_4_5_or_7_atoms": {"5": 4, "7": 4}, "atoms_without_their_four_usual_neighbours": {"In bonded to 1 In and 3 P": 4}}, "shortest_and_longest_bonds_ang": {"In–P": [2.47, 2.79], "In–In": [2.74, 2.74]}, "least_and_greatest_bond_angle_deg": [99, 133]}, "at_the_core": {"ang_from_the_core's_middle": 4.4, "side": "away from the extra half-plane (stretched)", "clean_site's_Voronoi_volume_percent_over_the_crystal's": 4.9, "electron's_potential_energy_at_the_clean_site_over_the_far_atoms'_eV": 0.06, "nearest_atoms": "3 P + 3 In at 2.25–2.78 Å", "host_atoms_that_moved_over_0.3_bonds": 0, "Lowdin_charge_e": 0.62, "moment_added_to_the_cell_muB": 1.0, "guest's_Hirshfeld_moment_muB": 0.53, "charge_correction_eV": 0.05, "atoms": ["Ni 0.00 0.00 0.00", "P 0.81 -2.10 -0.05", "P -0.65 0.86 1.98", "P -0.64 0.85 -2.03", "In -0.38 2.60 -0.04", "In 1.61 -0.73 2.07", "In 1.60 -0.72 -2.15", "In -2.92 -0.56 2.04", "In -2.91 -0.56 -2.11", "In -1.41 -3.62 -0.04", "P -3.36 -2.01 -0.04", "P 1.91 3.80 -0.04", "In 3.98 2.11 -0.04", "P 4.02 0.51 2.05", "P 4.02 0.51 -2.13"]}, "in_the_perfect_crystal": {"nearest_atoms": "3 P + 3 In at 2.27–2.75 Å", "host_atoms_that_moved_over_0.3_bonds": 0, "Lowdin_charge_e": 0.66, "moment_added_to_the_cell_muB": 1.0, "guest's_Hirshfeld_moment_muB": 0.64, "charge_correction_eV": 0.05, "atoms": ["Ni 0.00 0.00 0.00", "P -1.53 1.09 -1.27", "P 1.97 1.09 0.73", "P -0.37 -2.22 0.74", "In -1.61 -1.58 -1.46", "In 0.95 2.05 -1.47", "In 2.16 -1.54 0.71", "P -1.59 1.12 2.86", "In -2.80 1.98 0.78", "In 0.82 1.98 2.86", "In -1.60 -1.43 2.86", "P -0.34 -2.34 -3.50", "P 2.09 1.11 -3.51", "P 3.30 -2.33 -1.40", "In 2.06 -1.45 -3.46"]}}, "notes_on_the_results": {"doubts": ["The main values are for the charge and the state that HSE06 prefers at the core. At that charge r²SCAN's own best binds by 0.17 eV more, and it may prefer another charge, so the methods agree more than they otherwise would.", "So whatever happens over about 5 Å from a core may owe more to the cell than to a lone dislocation."]}, "run_times": ["r²SCAN relaxation of the host alone in the dipole's cell, with a search for lower electronic states, in our DFT code (560 atoms): 52 s on one H200.", "a search of a defect's sites and shapes, with the learned potential PET-OMat, 2 runs (560 to 576 atoms): 179 to 399 s each on 16 vCPUs (AMD EPYC 9755, Intel Xeon).", "r²SCAN relaxation of the defect in the dipole's cell, with a search for lower electronic states, in our DFT code, 24 runs (561 atoms): 98 to 324 s each on one H100.", "relaxations with a learned potential, and not DFT, 16 runs (561 to 577 atoms): 6 to 17 s each on one shared H100.", "r²SCAN relaxation of the host after the guest has left, in the dipole's cell, with a search for lower electronic states, in our DFT code, 8 runs (560 atoms): 49 to 70 s each on one H100.", "HSE06 single point of the defect in the dipole's cell, with a search for lower electronic states, in our DFT code, 5 runs (561 atoms): 221 to 488 s each on one H100.", "HSE06 single point of the host alone in the dipole's cell, with a search for lower electronic states, in our DFT code (560 atoms): 99 s on one H200.", "r²SCAN relaxation of carriers that the clean core traps, in the dipole's cell, with a search for lower electronic states, in our DFT code (560 atoms): 52 s on one H200.", "HSE06 single point of carriers that the clean core traps, in the dipole's cell, with a search for lower electronic states, in our DFT code (560 atoms): 107 s on one H100.", "r²SCAN relaxation of carriers that the clean core traps, in the dipole's cell, with a search for lower electronic states, in our DFT code (560 atoms): 63 s on one H100.", "dielectric-dependent r²SCAN hybrid single point of the defect in the dipole's cell, with a search for lower electronic states, in our DFT code, 2 runs (561 atoms): 249 to 262 s each on one H100.", "dielectric-dependent r²SCAN hybrid single point of the host alone in the dipole's cell, with a search for lower electronic states, in our DFT code (560 atoms): 132 s on one H200.", "r²SCAN relaxation of the host alone in the perfect supercell, with a search for lower electronic states, in our DFT code (576 atoms): 46 s on one H100.", "r²SCAN relaxation of the defect in the perfect supercell, with a search for lower electronic states, in our DFT code, 9 runs (577 atoms): 73 to 210 s each on one H100.", "HSE06 single point of the defect in the perfect supercell, with a search for lower electronic states, in our DFT code, 3 runs (577 atoms): 167 to 693 s each on one H100.", "HSE06 single point of the host alone in the perfect supercell, with a search for lower electronic states, in our DFT code (576 atoms): 111 s on one H200.", "dielectric-dependent r²SCAN hybrid single point of the defect in the perfect supercell, with a search for lower electronic states, in our DFT code (577 atoms): 520 s on one H100.", "dielectric-dependent r²SCAN hybrid single point of the host alone in the perfect supercell, with a search for lower electronic states, in our DFT code (576 atoms): 148 s on one H200."]}